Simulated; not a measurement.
{"material": "amorphous Si₀.₈Zn₀.₂O₁.₈ on monolayer WSe₂", "family": "amorphous insulators on monolayer channels", "design": {"channel": "WSe2", "host": "Si", "guest": "Zn", "share": 0.2, "nitrogen": 0}, "what": "one cell of amorphous Si₀.₈Zn₀.₂O₁.₈", "formula": "Zn8O72Si32", "method": "Quenched from the melt with the learned potential PET-MAD, which also gave the vibrations, and relaxed with its cell in r²SCAN (our DFT code). The gap with vibrations is from one snapshot, so its difference from the gap at rest is noisy. A gap is at Γ. It passes over one filled level for every 20 anions, and up to as many empty ones that are spread over fewer than ten atoms. The optical permittivity is from r²SCAN in VASP.", "check_against_measurements": {"summary": "This method failed its check, against 20 barriers for holes by photoemission on MoS₂ and WS₂ of one or more layers. A change of insulator was 1.31 eV off (root mean square), where 0.5 was allowed and predicting no change gives 1.28. The values were 1.0 eV off, and the worst, one each of TiO₂ and ZnO, 2.5 eV. Three changes of channel on silica were 0.95 eV off, against 0.57. Six conduction edges by internal photoemission were from 0.4 eV too low to 1.4 eV too high. These figures are from before hydrogen was tethered to the anions in the melt. The channel's gap, which the barrier for electrons subtracts, is unchecked, as are the density, the permittivity and the bonds.", "properties": {}}, "caveats": ["By our own rule, a cell is partly crystallised if its cations' strongest Bragg peak is over half a perfect crystal's. Glassy ones have 0.15 to 0.4 of it, and some lie between.", "The hybrid's gaps of these glasses can miss those of real films by about 2 eV either way. Silica's is 9.9 eV against a measured 8.9 (Afanas'ev and Stesmans, 2000)."], "quench_ps": 13.8, "partly_crystallised": false, "density_g_cm3": 2.73, "optical_permittivity_zz": 2.351, "gap_ev": {"r2scan": 4.414, "hse06": 5.66, "dielectric_dependent_pbe0": 8.272, "dielectric_dependent_pbe0_with_vibrations": 7.805}, "cations": {"Si": {"anions_around": 4.062, "median_bond_angstrom": 1.625}, "Zn": {"anions_around": 3.5, "median_bond_angstrom": 1.95}}, "largest_force_left_ev_angstrom": 0.036, "structure_from_learned_potential": {"lattice_angstrom": [[11.661, 0.0, 0.0], [0.0, 11.661, 0.0], [0.0, 0.0, 11.661]], "sites_fractional": [["O", 0.1233, 0.5823, 0.1907], ["O", 0.9397, 0.018, 0.4451], ["O", 0.922, 0.9561, 0.2314], ["O", 0.7258, 0.4381, 0.5199], ["Si", 0.2211, 0.0439, 0.5827], ["Si", 0.9594, 0.2964, 0.336], ["Si", 0.013, 0.8528, 0.2347], ["Si", 0.8526, 0.4303, 0.1327], ["O", 0.9275, 0.7517, 0.814], ["O", 0.0531, 0.8348, 0.3715], ["O", 0.2284, 0.0447, 0.7238], ["Si", 0.4035, 0.3262, 0.4939], ["O", 0.5019, 0.0298, 0.9746], ["O", 0.8488, 0.5385, 0.8294], ["O", 0.9497, 0.3392, 0.8709], ["Zn", 0.245, 0.1331, 0.1154], ["Si", 0.4353, 0.7873, 0.3503], ["O", 0.0685, 0.6885, 0.9915], ["O", 0.3092, 0.3781, 0.5796], ["Si", 0.6246, 0.1092, 0.3001], ["O", 0.7404, 0.042, 0.343], ["Si", 0.9122, 0.2392, 0.9614], ["O", 0.412, 0.6333, 0.8506], ["Si", 0.7192, 0.5582, 0.4486], ["O", 0.7036, 0.821, 0.1293], ["O", 0.4037, 0.5787, 0.5995], ["Si", 0.3264, 0.4838, 0.6684], ["O", 0.5075, 0.4146, 0.159], ["O", 0.1388, 0.7211, 0.7964], ["O", 0.6125, 0.1715, 0.7589], ["O", 0.3491, 0.0199, 0.5345], ["O", 0.1273, 0.9426, 0.553], ["O", 0.4974, 0.2511, 0.5647], ["Si", 0.6009, 0.1739, 0.6196], ["O", 0.1315, 0.8879, 0.1698], ["O", 0.549, 0.5135, 0.9542], ["O", 0.3954, 0.4329, 0.7746], ["O", 0.9017, 0.3038, 0.461], ["O", 0.1123, 0.9145, 0.8747], ["Si", 0.4059, 0.4884, 0.9038], ["Si", 0.6878, 0.225, 0.8635], ["Si", 0.8061, 0.3319, 0.5546], ["O", 0.6147, 0.2202, 0.981], ["Zn", 0.266, 0.6825, 0.9233], ["O", 0.3327, 0.2643, 0.3931], ["O", 0.1771, 0.1515, 0.5059], ["O", 0.2862, 0.7388, 0.0808], ["O", 0.5064, 0.8118, 0.014], ["Si", 0.8172, 0.67, 0.8024], ["O", 0.6336, 0.2414, 0.3256], ["Si", 0.0389, 0.7868, 0.8913], ["Si", 0.8506, 0.4042, 0.7985], ["Zn", 0.6031, 0.3934, 0.312], ["O", 0.098, 0.2977, 0.3516], ["O", 0.3449, 0.9473, 0.1134], ["O", 0.2089, 0.1162, 0.2716], ["O", 0.7176, 0.7195, 0.887], ["Si", 0.4782, 0.5742, 0.485], ["Si", 0.4054, 0.3299, 0.0988], ["O", 0.0027, 0.6227, 0.6288], ["Zn", 0.012, 0.0105, 0.9914], ["Si", 0.5792, 0.7705, 0.1315], ["O", 0.0133, 0.1618, 0.0079], ["Si", 0.8915, 0.6897, 0.5784], ["O", 0.4732, 0.8594, 0.4612], ["O", 0.9267, 0.5368, 0.0817], ["O", 0.4746, 0.4386, 0.4373], ["Zn", 0.2202, 0.4838, 0.115], ["O", 0.5671, 0.6335, 0.1345], ["O", 0.571, 0.0428, 0.5791], ["O", 0.9485, 0.8664, 0.9849], ["Si", 0.4772, 0.998, 0.4857], ["Si", 0.2639, 0.8423, 0.1622], ["O", 0.9057, 0.4003, 0.259], ["O", 0.6062, 0.6209, 0.5063], ["Si", 0.0232, 0.6327, 0.1133], ["O", 0.2817, 0.3408, 0.1561], ["O", 0.4128, 0.3563, 0.9661], ["O", 0.3006, 0.8185, 0.3035], ["Si", 0.134, 0.6518, 0.6717], ["Si", 0.8762, 0.0513, 0.3248], ["Zn", 0.8017, 0.8149, 0.011], ["Si", 0.591, 0.5064, 0.087], ["Si", 0.2291, 0.9952, 0.8565], ["Si", 0.2039, 0.206, 0.3753], ["O", 0.6186, 0.078, 0.1634], ["O", 0.8106, 0.1624, 0.8959], ["O", 0.8367, 0.6338, 0.4634], ["O", 0.1975, 0.7163, 0.569], ["Si", 0.4194, 0.9213, 0.9947], ["O", 0.5137, 0.8178, 0.2437], ["O", 0.7232, 0.3556, 0.8313], ["Si", 0.0104, 0.9088, 0.4884], ["O", 0.8755, 0.3732, 0.6668], ["O", 0.7846, 0.6826, 0.6682], ["O", 0.7202, 0.4667, 0.1083], ["O", 0.6879, 0.529, 0.32], ["Si", 0.5462, 0.1299, 0.0588], ["O", 0.7246, 0.2206, 0.5757], ["O", 0.3386, 0.9051, 0.8814], ["O", 0.436, 0.1938, 0.1176], ["O", 0.2302, 0.087, 0.9574], ["Zn", 0.5586, 0.681, 0.8825], ["O", 0.419, 0.6545, 0.3858], ["O", 0.9599, 0.7356, 0.1868], ["Zn", 0.1992, 0.7545, 0.4209], ["O", 0.9188, 0.1744, 0.2811], ["O", 0.2839, 0.5229, 0.9704], ["O", 0.8579, 0.3095, 0.067], ["O", 0.9299, 0.8224, 0.558], ["O", 0.5116, 0.0543, 0.3637], ["O", 0.2014, 0.5334, 0.6996]]}, "structure_after_r2scan": {"lattice_angstrom": [[11.423, -0.248, -0.279], [-0.248, 11.846, 0.122], [-0.279, 0.122, 11.581]], "sites_fractional": [["O", 0.1167, 0.5675, 0.1847], ["O", 0.946, 0.0257, 0.4435], ["O", 0.9261, 0.9592, 0.2311], ["O", 0.7307, 0.4274, 0.5023], ["Si", 0.2249, 0.0398, 0.5851], ["Si", 0.9526, 0.2936, 0.3418], ["Si", 0.0229, 0.8634, 0.2383], ["Si", 0.8458, 0.4344, 0.1424], ["O", 0.9276, 0.7575, 0.8033], ["O", 0.0654, 0.852, 0.3788], ["O", 0.2504, 0.052, 0.7239], ["Si", 0.3963, 0.324, 0.4959], ["O", 0.5058, 0.0393, 0.9722], ["O", 0.863, 0.5393, 0.8275], ["O", 0.9618, 0.341, 0.8735], ["Zn", 0.1843, 0.1668, 0.1112], ["Si", 0.4489, 0.7812, 0.3491], ["O", 0.0536, 0.6907, 0.9936], ["O", 0.2993, 0.3758, 0.5731], ["Si", 0.6238, 0.106, 0.3045], ["O", 0.7398, 0.0362, 0.3454], ["Si", 0.922, 0.2486, 0.9723], ["O", 0.4094, 0.6321, 0.8513], ["Si", 0.7177, 0.5506, 0.4392], ["O", 0.7223, 0.8149, 0.1264], ["O", 0.4021, 0.5746, 0.59], ["Si", 0.3188, 0.4832, 0.6584], ["O", 0.4863, 0.4177, 0.1586], ["O", 0.1423, 0.709, 0.8066], ["O", 0.6095, 0.171, 0.7684], ["O", 0.3384, 0.9926, 0.522], ["O", 0.118, 0.9439, 0.5742], ["O", 0.4871, 0.2479, 0.5731], ["Si", 0.5937, 0.1728, 0.628], ["O", 0.1414, 0.8993, 0.1725], ["O", 0.5445, 0.5043, 0.9527], ["O", 0.3883, 0.4363, 0.77], ["O", 0.9017, 0.2869, 0.4689], ["O", 0.1144, 0.9072, 0.8438], ["Si", 0.399, 0.4854, 0.901], ["Si", 0.6896, 0.2302, 0.8716], ["Si", 0.8072, 0.3269, 0.5548], ["O", 0.6168, 0.2322, 0.9871], ["Zn", 0.2731, 0.6821, 0.9319], ["O", 0.3294, 0.2612, 0.3887], ["O", 0.1827, 0.1461, 0.5072], ["O", 0.2792, 0.7433, 0.0854], ["O", 0.5155, 0.8178, 0.0149], ["Si", 0.8211, 0.6652, 0.7955], ["O", 0.6355, 0.2359, 0.3332], ["Si", 0.0421, 0.7875, 0.8868], ["Si", 0.8606, 0.4069, 0.7985], ["Zn", 0.5955, 0.3818, 0.3114], ["O", 0.0948, 0.2986, 0.3571], ["O", 0.3628, 0.9457, 0.1172], ["O", 0.1838, 0.1183, 0.27], ["O", 0.7238, 0.7094, 0.8809], ["Si", 0.479, 0.5666, 0.4797], ["Si", 0.3921, 0.323, 0.0909], ["O", 0.0093, 0.6393, 0.6185], ["Zn", 0.036, 0.0183, 0.9771], ["Si", 0.5921, 0.7676, 0.1301], ["O", 0.0214, 0.1683, 0.0252], ["Si", 0.8887, 0.6911, 0.5689], ["O", 0.4859, 0.8518, 0.4644], ["O", 0.9006, 0.5545, 0.0978], ["O", 0.4712, 0.4328, 0.4375], ["Zn", 0.207, 0.4744, 0.1078], ["O", 0.5748, 0.6322, 0.1214], ["O", 0.561, 0.0428, 0.5882], ["O", 0.9606, 0.8764, 0.9748], ["Si", 0.4753, 0.9877, 0.4865], ["Si", 0.2712, 0.8483, 0.1637], ["O", 0.8954, 0.4013, 0.2729], ["O", 0.6126, 0.6074, 0.5071], ["Si", 0.0177, 0.6371, 0.1187], ["O", 0.2602, 0.3237, 0.1365], ["O", 0.3967, 0.3503, 0.9575], ["O", 0.3137, 0.8221, 0.3058], ["Si", 0.143, 0.6607, 0.6736], ["Si", 0.8768, 0.0512, 0.3203], ["Zn", 0.8127, 0.8155, 0.0029], ["Si", 0.5834, 0.5014, 0.0894], ["Si", 0.2318, 0.9908, 0.8512], ["Si", 0.1957, 0.2031, 0.375], ["O", 0.6177, 0.082, 0.1665], ["O", 0.8133, 0.1702, 0.9116], ["O", 0.8373, 0.6293, 0.4529], ["O", 0.2187, 0.7378, 0.5879], ["Si", 0.43, 0.9251, 0.9984], ["O", 0.5336, 0.8068, 0.2466], ["O", 0.7305, 0.3571, 0.8312], ["Si", 0.006, 0.9138, 0.4902], ["O", 0.8795, 0.3786, 0.6661], ["O", 0.7845, 0.6716, 0.6592], ["O", 0.7058, 0.4423, 0.1149], ["O", 0.6696, 0.5272, 0.3114], ["Si", 0.5446, 0.1386, 0.0608], ["O", 0.7194, 0.2205, 0.5855], ["O", 0.3411, 0.9079, 0.8858], ["O", 0.4361, 0.1969, 0.1181], ["O", 0.207, 0.0721, 0.9569], ["Zn", 0.5627, 0.674, 0.8811], ["O", 0.4253, 0.6492, 0.3782], ["O", 0.9755, 0.7413, 0.197], ["Zn", 0.2227, 0.7996, 0.4457], ["O", 0.9106, 0.1772, 0.2757], ["O", 0.2837, 0.5209, 0.9738], ["O", 0.8782, 0.3259, 0.0718], ["O", 0.9131, 0.8253, 0.5429], ["O", 0.5085, 0.0478, 0.3656], ["O", 0.1966, 0.5359, 0.6857]]}, "run_times": ["r²SCAN and HSE06 on the channel in our DFT code, 2 runs (3 to 12 atoms): 24 to 45 s each on 16 vCPUs (AMD EPYC, Intel Xeon).", "melt, quench and vibrations of the glass with PET-MAD, 6 runs (112 atoms): 1,899 to 2,480 s each on 4 vCPUs (AMD EPYC).", "r²SCAN relaxation of the glass in our DFT code, 6 runs (112 atoms): 128 to 332 s each on 16 vCPUs (AMD EPYC).", "levels of the glass in our DFT code, once with HSE06 and twice with dielectric-dependent PBE0, 6 runs (112 atoms): 210 to 525 s each on 16 vCPUs (AMD EPYC, Intel Xeon).", "melt and quench of the film with PET-MAD, 16 runs (152 atoms): 908 to 1,952 s each on 4 vCPUs (AMD EPYC, Intel Xeon).", "relaxation of the sheet on the film with PET-MAD and D3, 16 runs (188 atoms): 293 to 1,693 s each on 4 vCPUs (AMD EPYC, Intel Xeon).", "r²SCAN+rVV10 relaxation of the stack in our DFT code, 16 runs (188 atoms): 81 to 198 s each on 16 vCPUs (AMD EPYC, Intel Xeon)."]}